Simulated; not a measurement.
{"formula": "Ni9S8", "space_group": "C222", "property": "band gap", "method": {"name": "HSE06, without phonons or spin–orbit coupling", "program": "dft", "known_error": "In our tests HSE06 closed several narrow gaps, of up to 0.3 eV, and an optical one of 0.75 eV. A zero can also be false where the real crystal has a lower symmetry."}, "notes": ["The calculation keeps the crystal's symmetry, so it could miss a gap that needs orbitals or charges to order, or atoms to pair."], "values": {"band_gap_eV": 0.0}, "structure": {"cell": {"a": 9.213, "b": 11.081, "c": 9.308}, "sites": [["Ni", "2a", 0, 0, 0], ["Ni", "2c", 0.5, 0, 0.5], ["Ni", "4e", 0.2783, 0, 0], ["Ni", "4h", 0, 0.2636, 0.5], ["Ni", "4j", 0, 0.5, 0.2151], ["Ni", "4k", 0.25, 0.25, 0.7301], ["Ni", "8l", 0.1258, 0.0875, 0.3736], ["Ni", "8l", 0.1265, 0.3171, 0.1218], ["S", "8l", 0.1184, 0.3486, 0.8803], ["S", "8l", 0.1195, 0.1211, 0.6138], ["S", "8l", 0.1322, 0.1164, 0.1342], ["S", "8l", 0.1326, 0.3846, 0.3607]], "relaxed_in": "r²SCAN", "starting_structure": "a calculated one from the Materials Project"}, "ground_state": {"method": "r²SCAN", "program": "dft", "energy_above_hull_meV_per_atom": 17, "band_gap_eV": 0.0, "magnetic_order": "none"}, "run_times": {"this_property": ["HSE06 single point with band energies (34 atoms, 32 k-points, bands at 5 k-points): 3.9 min on 32 vCPUs (Intel Xeon).", "HSE06 single point (34 atoms, 32 k-points): 2.6 min on 32 vCPUs (Intel Xeon).", "Together these used 3.5 vCPU-hours."]}}